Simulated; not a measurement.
{"formula": "TaVW3", "space_group": "Cmcm", "property": "electric field gradients and quadrupole couplings", "method": {"name": "r²SCAN", "program": "dft", "known_error": "In our tests on 74 crystals, 83 quadrupole couplings of various elements lay typically 10% from the measured ones, and within 25% four times in five, though small ones can be far off."}, "notes": ["The gradients are for atoms at rest. Vzz is the tensor's principal value of largest size. A coupling is the size of eQVzz/h, for the isotope's tabulated quadrupole moment Q (Stone, IAEA, INDC(NDS)-0833, 2021). A site's number counts its element's sites in the structure's order.", "Spin–orbit coupling is left out, which can move the gradients at and beside Ta and W. In our tests it moved some heavy elements' by next to nothing, and Bi's in Bi₂Se₃ by over half.", "We haven't compared a gradient at W1, W2 and W3 with measurement, so the known error doesn't cover it."], "caution": "Some of these results are doubtful; see the notes after them.", "structure": {"cell": {"a": 4.46, "b": 15.723, "c": 4.471}, "sites": [["Ta", "4c", 0, 0.0526, 0.25], ["V", "4c", 0, 0.2491, 0.25], ["W", "4c", 0, 0.4468, 0.25], ["W", "4c", 0, 0.6543, 0.25], ["W", "4c", 0, 0.8469, 0.25]], "relaxed_in": "r²SCAN", "starting_structure": "a calculated one from the Alexandria database"}, "values": {"sites": {"Ta": {"Vzz_1e21_V_per_m2": -3.37, "asymmetry": 0.8, "isotope": "181Ta", "quadrupole_coupling_size_MHz": 258, "highest_NQR_line_MHz": 51.6}, "V": {"Vzz_1e21_V_per_m2": -0.74, "asymmetry": 0.18, "Vzz_axis": "along b", "isotope": "51V", "quadrupole_coupling_size_MHz": 0.932, "highest_NQR_line_MHz": 0.199}, "W1": {"Vzz_1e21_V_per_m2": 5.31, "asymmetry": 0.75}, "W2": {"Vzz_1e21_V_per_m2": -3.02, "asymmetry": 0.65}, "W3": {"Vzz_1e21_V_per_m2": 3.56, "asymmetry": 0.78}}}, "ground_state": {"method": "r²SCAN", "program": "dft", "energy_above_hull_meV_per_atom": 46, "magnetic_order": "none"}, "notes_on_the_results": {"notes": ["By Löwdin's projections, V's d orbitals hold 3.93 electrons, and dxy + dx²−y² − (dxz + dyz)/2 − dz² is −0.04, with z along the axis of Vzz. These counts move charge from anions to cations, so they compare only between sites with like neighbours, and to about 0.03 electron. A positive imbalance makes Vzz more positive, but uneven p orbitals, which aren't counted, often outweigh it.", "At Ta, W1, W2 and W3, a coarser mesh of k-points may change the gradient by up to a quarter, or by 0.04 × 10²¹ V/m² where it is small."]}, "run_times": {"this_property": ["r²SCAN single point with electric field gradients, 2 runs (10 atoms): 15 s (1,120 k-points) and 26 s (2,688 k-points) on 16 vCPUs (AMD EPYC).", "r²SCAN single point (10 atoms, 576 k-points): 42 s on 4 vCPUs (AMD EPYC).", "Together these used 14 vCPU-minutes."]}}